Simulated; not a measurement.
{"formula": "CsCrTiF6", "space_group": "C2", "property": "magnetic ground state among collinear orders", "method": {"name": "r²SCAN+U (U = 1 eV on Cr and 1.4 eV on Ti)", "program": "dft", "known_error": "On oxides and halides with a U in our tests, it told rightly whether a magnet has a net moment or is an antiferromagnet in 158 of 184, missed measured ordered moments by 0.3 μB on average, and gave an order to 10 of 11 that really have none. Its competing phases and elements may have used any of our builds. Put on one zero, their energies agreed within 0.13 meV per atom in nine of ten, but about one magnetic run in fifty ended in another state."}, "notes": ["The moments are spins alone, and a site's is that within a sphere whose radius is about 0.4 of its atom's shortest bond.", "In our tests on five chlorides and bromides, the gap in r²SCAN with a U was up to 1.5 eV too narrow. We have tested no fluoride, whose gap may be several eV too narrow.", "With a U, an order of the d orbitals can distort a crystal far more than it really does."], "caution": "Some of these results are doubtful; see the notes after them.", "structure": {"cell": {"a": 10.426, "b": 10.792, "c": 7.265, "beta": 132.41}, "sites": [["Cs", "2a", 0, 0, 0], ["Cs", "2b", 0, 0.2549, 0.5], ["Cr", "4c", 0.0001, 0.6261, 0.7502], ["Ti", "4c", 0.25, 0.3759, 0.2497], ["F", "2a", 0, 0.3179, 0], ["F", "2a", 0, 0.7015, 0], ["F", "2b", 0, 0.551, 0.5], ["F", "2b", 0, 0.9339, 0.5], ["F", "4c", 0.2009, 0.5194, 0.373], ["F", "4c", 0.2019, 0.7322, 0.8742], ["F", "4c", 0.2155, 0.4754, 0.0041], ["F", "4c", 0.2155, 0.7762, 0.5048]], "relaxed_in": "r²SCAN+U (U = 1 eV on Cr and 1.4 eV on Ti)", "starting_structure": "a calculated one from the Alexandria database"}, "values": {"magnetic_order": "ferromagnetic", "kind_of_order_is_decided_in_this_method": true, "net_moment_μB_per_formula_unit": 5.0, "magnetisation_T": 0.39, "site_moments_μB": {"Cr": 3.12, "Ti": 0.72}, "list_of_orders_from_another_structure_or_filling": [{"order": "parallel spins", "energy_meV_per_magnetic_atom": 0}, {"order": "spins opposed in none of the Cr–Cr pairs at 3.67 Å, 1/8 of the Cr–Ti pairs at 3.76 Å and 1/4 of the Ti–Ti pairs at 3.83 Å", "energy_meV_per_magnetic_atom": 1.7}, {"order": "spins opposed in none of the Cr–Cr pairs at 3.67 Å, 1/4 of the Cr–Ti pairs at 3.76 Å and half of the Ti–Ti pairs at 3.83 Å", "energy_meV_per_magnetic_atom": 3.4}, {"order": "Cr opposed to Ti (spins opposed in none of the Cr–Cr pairs at 3.67 Å, all of the Cr–Ti pairs at 3.76 Å and none of the Ti–Ti pairs at 3.83 Å)", "energy_meV_per_magnetic_atom": 12.2}]}, "ground_state": {"method": "r²SCAN+U", "program": "dft", "energy_above_hull_meV_per_atom": 8}, "notes_on_the_results": {"notes": ["By their coarse meshes of k-points, the list's energies can be several meV off.", "The runs in the list of orders had another structure, spin state or filling of the orbitals than the ground state, so their energies don't measure the coupling of its spins.", "The crystal's structure is within 0.1 Å of space group C2/c.", "The crystal's relaxation began in space group Imma with 18 atoms in the primitive cell, and didn't keep that symmetry.", "The lowest calculated mixture of competing phases rests on the fitted energy of Cr, with which that metal's compounds are usually off by 0.1 eV for each of its atoms, and seldom by over 0.3. Alloys and other metal-rich compounds of Cr are left out in r²SCAN+U, and one of them might lower the mixture.", "The pairs that F bridges at over 140° are Ti–F–Ti at 3.85 Å (144°).", "This is the lowest state found from 12 collinear starts. The list's distances and energies, per Cr or Ti atom, are from rougher runs with fewer k-points, on the structure to which parallel spins first relaxed. With the two compared states relaxed and with the full k-points, the best other state (spins opposed in half of the Cr–Cr pairs at 3.67 Å, 1/4 of Cr–Ti at 3.76 Å and half of Ti–Ti at 3.83 Å) lies 1.3 meV per Cr or Ti atom higher. The best other state turns over less often than the simplest orders do, as with two layers up and two down, or unevenly, as with one spin in four. Against parallel spins, the lowest of the simplest lies at +6.0 meV per Cr or Ti atom in the rougher runs. The list leaves out further states, from +4.1 up.", "Parallel spins gain 52 meV per Cr or Ti atom by a distortion that changes the crystal's symmetry, to which an opposed order led, and the comparison allows for that.", "The electrons with a U may settle in several states, and this is the lowest that a search found in this cell. The orbitals with a U have less symmetry than the starting structure, and the atoms were free to follow."]}}